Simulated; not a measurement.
{"formula": "Ti3VSn2N2", "space_group": "P3m1", "property": "electric field gradients and quadrupole couplings", "method": {"name": "r²SCAN", "program": "dft", "known_error": "In our tests on 74 crystals, none a known magnet or with a U, 83 quadrupole couplings lay typically 10% from the measured ones, but small ones can be far off, and in four salts with nearly degenerate d orbitals Fe's Mössbauer splittings were mostly 1.6 to 3 times too large."}, "notes": ["The gradients are for atoms at rest. Vzz is the tensor's principal value of largest size. A coupling is the size of eQVzz/h, for the isotope's tabulated quadrupole moment Q (Stone, IAEA, INDC(NDS)-0833, 2021). A site's number counts its element's sites in the structure's order.", "Spin–orbit coupling is left out, which can move the gradients at and beside Sn. In our tests it moved some heavy elements' by next to nothing, and Bi's in Bi₂Se₃ by over half.", "The remaining notes are on the crystal's structure and ground state.", "r²SCAN can give a metal moments that are too large, or that the real one lacks, and can choose the wrong order."], "caution": "Some of these results are doubtful; see the notes after them.", "structure": {"cell": {"a": 3.156, "c": 13.185}, "sites": [["Ti", "1a", 0, 0, 0], ["Ti", "1a", 0, 0, 0.3503], ["Ti", "1b", "1/3", "2/3", 0.5086], ["V", "1b", "1/3", "2/3", 0.8524], ["Sn", "1a", 0, 0, 0.6843], ["Sn", "1b", "1/3", "2/3", 0.1758], ["N", "1c", "2/3", "1/3", 0.4297], ["N", "1c", "2/3", "1/3", 0.923]], "relaxed_in": "r²SCAN", "starting_structure": "a calculated one, made by putting other elements into a structure from the Materials Project or the Crystallography Open Database and relaxing it with the learned potential PET-OMat"}, "values": {"sites": {"Ti1": {"Vzz_1e21_V_per_m2": 2.2, "asymmetry": 0.06, "isotope": "49Ti", "quadrupole_coupling_size_MHz": 13.1, "highest_NQR_line_MHz": 2.81}, "Ti2": {"Vzz_1e21_V_per_m2": 1.96, "asymmetry": 0.01, "isotope": "49Ti", "quadrupole_coupling_size_MHz": 11.7, "highest_NQR_line_MHz": 2.51}, "Ti3": {"Vzz_1e21_V_per_m2": 1.99, "asymmetry": 0.05, "isotope": "49Ti", "quadrupole_coupling_size_MHz": 11.9, "highest_NQR_line_MHz": 2.54}, "V": {"Vzz_1e21_V_per_m2": 0.69, "asymmetry": 0.04, "isotope": "51V", "quadrupole_coupling_size_MHz": 0.872, "highest_NQR_line_MHz": 0.187}, "Sn1": {"Vzz_1e21_V_per_m2": -27.6, "asymmetry": 0.01}, "Sn2": {"Vzz_1e21_V_per_m2": -27.6, "asymmetry": 0.0}, "N1": {"Vzz_1e21_V_per_m2": -0.31, "asymmetry": 0.03, "isotope": "14N", "quadrupole_coupling_size_MHz": 0.154, "highest_NQR_line_MHz": 0.117}, "N2": {"Vzz_1e21_V_per_m2": -0.42, "asymmetry": 0.32, "isotope": "14N", "quadrupole_coupling_size_MHz": 0.207, "highest_NQR_line_MHz": 0.172}}}, "ground_state": {"method": "r²SCAN", "program": "dft", "energy_above_hull_meV_per_atom": 67, "magnetic_order": "antiferromagnetic"}, "notes_on_the_results": {"notes": ["At V, a coarser mesh of k-points changes the gradient by 15%.", "Among the atoms of V, Vzz lies along 2 different directions.", "By Löwdin's projections, V's d orbitals hold 3.95 electrons, and dxy + dx²−y² − (dxz + dyz)/2 − dz² is −0.10, with z along the axis of Vzz. These counts move charge from anions to cations, so they compare only between sites with like neighbours, and to about 0.03 electron. A positive imbalance makes Vzz more positive, but uneven p orbitals, which aren't counted, often outweigh it.", "At Ti1, Ti2, Ti3, Sn1, Sn2, N1 and N2, a coarser mesh of k-points may change the gradient by up to a quarter, or by 0.04 × 10²¹ V/m² where it is small.", "The gradients are those of the magnetic state, whose order, uneven filling of the orbitals or slight distortion can give a site a gradient or an asymmetry that the structure's symmetry forbids. Where it makes a site's atoms differ, the largest is given. Vzz runs from −0.30 to +0.69 at V, from +2.11 to +2.20 at Ti1 and from −0.42 to −0.39 at N2. An NQR line leaves out the hyperfine field of that order, which would split it.", "The remaining notes are on the crystal's structure and ground state.", "In its magnetic order, a distortion shifts atoms by up to 0.02 Å, which is averaged out in the structure that is given."]}, "run_times": {"this_property": ["r²SCAN single point with electric field gradients, 2 runs (32 atoms, spin-polarised): 3.9 min (144 k-points) and 14 min (240 k-points) on 16 vCPUs (AMD EPYC).", "r²SCAN single point (32 atoms, 400 k-points, spin-polarised): 38 min on 16 vCPUs (AMD EPYC).", "Together these used 15 vCPU-hours."]}}